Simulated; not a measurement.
{"material": "amorphous Ca₀.₅Ti₀.₅O₁.₀₉N₀.₂₇ on 4H-SiC", "family": "amorphous insulators on GaN and silicon carbide", "design": {"channel": "4H-SiC", "host": "Ti", "guest": "Ca", "share": 0.5, "nitrogen": 0.2}, "what": "one cell of amorphous Ca₀.₅Ti₀.₅O₁.₀₉N₀.₂₇", "formula": "Ca23Ti23N12O51", "method": "Quenched from the melt with the learned potential PET-MAD, which also gave the vibrations, and relaxed with its cell in r²SCAN (our DFT code). The gap with vibrations is from one snapshot, so its difference from the gap at rest is noisy. A gap is at Γ. It passes over one filled level for every 20 anions, and up to as many empty ones that are spread over fewer than ten atoms. The optical permittivity is from r²SCAN in VASP.", "check_against_measurements": {"summary": "Barriers for holes were compared with 18 photoemission values from three groups, mostly of simple oxides on GaN. A change of insulator within one group's values was 0.63 eV off, against 1.03 eV for predicting no change, but among the metal oxides alone it was hardly better than predicting no change. Barriers for electrons failed the same check (1.6 eV off, no better than no change), and oxynitrides, the interface's own dipole and the other properties are unchecked.", "properties": {"barrier for holes": {"bar": "missed, with an error in a change of 0.63 eV, where 0.5 was allowed and predicting no change gives 1.03", "least_change_taken_as_resolved": "0.65 eV"}}, "failed": {"barrier for electrons": "an error in a change of 1.63 eV, against a bar of 0.50 and 1.60 for predicting no change"}}, "known_limit": "Against 12 measured cases on GaN and SiC, ten of this method's conduction edges were within about 0.8 eV, as often high as low. MgO's was about 3 eV too low, and that of an oxide of Al and Ti 1.5 eV too high. So a change in the barrier for electrons between insulators was no better than predicting none.", "caveats": ["By our own rule, a cell is partly crystallised if its cations' strongest Bragg peak is over half a perfect crystal's. Glassy ones have 0.15 to 0.4 of it, and some lie between.", "The hybrid's gaps of these glasses can miss those of real films by about 2 eV either way. Silica's is 9.9 eV against a measured 8.9 (Afanas'ev and Stesmans, 2000), and MgO's barriers on GaN are 2.3 eV for holes and 0.1 for electrons, against a measured 1.2 and 2.8 (Supardan and colleagues, 2019)."], "quench_ps": 14.1, "partly_crystallised": false, "density_g_cm3": 3.117, "optical_permittivity_zz": 4.072, "gap_ev": {"r2scan": 2.918, "hse06": 3.916, "dielectric_dependent_pbe0": 4.635, "dielectric_dependent_pbe0_with_vibrations": 4.313}, "cations": {"Ca": {"anions_around": 5.783, "median_bond_angstrom": 2.393}, "Ti": {"anions_around": 4.739, "median_bond_angstrom": 1.906}}, "largest_force_left_ev_angstrom": 0.046, "structure_from_learned_potential": {"lattice_angstrom": [[11.78, 0.0, 0.0], [0.0, 11.78, 0.0], [0.0, 0.0, 11.78]], "sites_fractional": [["O", 0.2381, 0.2301, 0.9075], ["O", 0.4298, 0.7639, 0.5774], ["O", 0.6957, 0.8307, 0.5225], ["Ti", 0.5373, 0.8712, 0.5315], ["N", 0.281, 0.9059, 0.2502], ["O", 0.7217, 0.6094, 0.1987], ["Ti", 0.6926, 0.1973, 0.2274], ["Ti", 0.3723, 0.3047, 0.6017], ["Ca", 0.3067, 0.6715, 0.4482], ["O", 0.1284, 0.7162, 0.5205], ["Ca", 0.2361, 0.6916, 0.166], ["O", 0.6177, 0.1316, 0.104], ["N", 0.5142, 0.9226, 0.389], ["Ti", 0.8348, 0.5634, 0.0994], ["Ti", 0.6468, 0.9789, 0.0835], ["O", 0.0063, 0.1319, 0.9218], ["Ca", 0.6256, 0.3215, 0.0172], ["Ti", 0.0785, 0.2655, 0.9115], ["N", 0.5208, 0.9927, 0.631], ["O", 0.9966, 0.6143, 0.1281], ["Ca", 0.7227, 0.9183, 0.3364], ["Ca", 0.4431, 0.9028, 0.9632], ["Ca", 0.6351, 0.096, 0.786], ["Ti", 0.3815, 0.2161, 0.8261], ["O", 0.0344, 0.4203, 0.3731], ["N", 0.1251, 0.0813, 0.485], ["Ca", 0.5316, 0.4686, 0.4697], ["O", 0.6385, 0.9607, 0.9271], ["O", 0.402, 0.8355, 0.79], ["N", 0.2488, 0.2814, 0.2434], ["Ca", 0.2475, 0.1012, 0.3205], ["O", 0.0293, 0.0879, 0.264], ["O", 0.0616, 0.7054, 0.9152], ["O", 0.9977, 0.5081, 0.5773], ["Ti", 0.2353, 0.2508, 0.0937], ["O", 0.9346, 0.9022, 0.9495], ["Ca", 0.1244, 0.4046, 0.6803], ["N", 0.3644, 0.3752, 0.7511], ["O", 0.6545, 0.6061, 0.4146], ["Ca", 0.1799, 0.0297, 0.8877], ["N", 0.0964, 0.3277, 0.0532], ["O", 0.7972, 0.4606, 0.9969], ["O", 0.8973, 0.7462, 0.6223], ["Ti", 0.1942, 0.1362, 0.6215], ["Ca", 0.1075, 0.8993, 0.5518], ["Ca", 0.2307, 0.4146, 0.3835], ["Ca", 0.6699, 0.5784, 0.8966], ["O", 0.8803, 0.4711, 0.2318], ["O", 0.9248, 0.2339, 0.4262], ["O", 0.2243, 0.5668, 0.7327], ["Ti", 0.0165, 0.5592, 0.287], ["N", 0.3601, 0.1609, 0.6705], ["Ca", 0.5372, 0.1205, 0.4594], ["Ti", 0.194, 0.935, 0.1273], ["O", 0.2558, 0.5871, 0.0146], ["O", 0.4256, 0.6176, 0.825], ["Ti", 0.4378, 0.8589, 0.2633], ["Ti", 0.3661, 0.5223, 0.6954], ["O", 0.2553, 0.8706, 0.9987], ["O", 0.3907, 0.3045, 0.075], ["O", 0.5075, 0.2959, 0.5334], ["O", 0.6003, 0.3268, 0.2207], ["Ti", 0.992, 0.6538, 0.5317], ["Ca", 0.9865, 0.2912, 0.2275], ["O", 0.3814, 0.0519, 0.8611], ["O", 0.5243, 0.579, 0.6416], ["O", 0.1675, 0.5915, 0.3108], ["O", 0.1006, 0.2032, 0.7249], ["O", 0.7621, 0.4944, 0.7479], ["Ti", 0.9215, 0.3755, 0.4902], ["O", 0.7782, 0.9476, 0.1541], ["Ca", 0.7768, 0.8471, 0.8615], ["Ti", 0.8501, 0.3759, 0.7775], ["O", 0.4195, 0.4425, 0.3095], ["O", 0.8027, 0.9786, 0.7138], ["Ti", 0.4228, 0.3032, 0.2365], ["O", 0.4063, 0.7023, 0.2752], ["O", 0.7883, 0.4364, 0.4535], ["O", 0.0629, 0.8479, 0.1328], ["Ti", 0.7798, 0.5596, 0.3432], ["Ti", 0.3779, 0.9857, 0.7137], ["O", 0.343, 0.4887, 0.5391], ["N", 0.909, 0.9589, 0.4805], ["Ca", 0.3841, 0.4661, 0.9554], ["N", 0.5334, 0.886, 0.14], ["Ti", 0.9756, 0.7724, 0.0167], ["O", 0.9061, 0.3177, 0.6409], ["O", 0.0041, 0.3932, 0.8397], ["O", 0.8284, 0.2119, 0.1623], ["O", 0.8269, 0.6947, 0.9969], ["O", 0.5247, 0.2378, 0.8655], ["Ca", 0.0824, 0.5213, 0.9784], ["Ca", 0.7152, 0.626, 0.6098], ["Ti", 0.9867, 0.0884, 0.4107], ["Ca", 0.9321, 0.0457, 0.0935], ["O", 0.2263, 0.2898, 0.5404], ["Ca", 0.2478, 0.7132, 0.8644], ["O", 0.5522, 0.5013, 0.0202], ["Ti", 0.4952, 0.7173, 0.7267], ["O", 0.781, 0.246, 0.8187], ["O", 0.6944, 0.1073, 0.3507], ["O", 0.2013, 0.0891, 0.0935], ["Ti", 0.8261, 0.8881, 0.5877], ["Ca", 0.9202, 0.1315, 0.7372], ["O", 0.6428, 0.7334, 0.7687], ["N", 0.2183, 0.9838, 0.6877], ["Ca", 0.5326, 0.568, 0.1986], ["N", 0.9178, 0.6395, 0.3853], ["O", 0.4306, 0.1739, 0.3163]]}, "structure_after_r2scan": {"lattice_angstrom": [[11.508, 0.033, 0.09], [0.033, 11.99, -0.24], [0.09, -0.24, 11.616]], "sites_fractional": [["O", 0.2027, 0.1934, 0.9135], ["O", 0.4498, 0.7782, 0.5772], ["O", 0.705, 0.8808, 0.491], ["Ti", 0.538, 0.8947, 0.5212], ["N", 0.3086, 0.9137, 0.1933], ["O", 0.7358, 0.6352, 0.2006], ["Ti", 0.6352, 0.1656, 0.2007], ["Ti", 0.3719, 0.3054, 0.6325], ["Ca", 0.3198, 0.6565, 0.4881], ["O", 0.1342, 0.7272, 0.4972], ["Ca", 0.2267, 0.6866, 0.194], ["O", 0.5708, 0.0412, 0.1266], ["N", 0.4742, 0.9497, 0.3903], ["Ti", 0.8377, 0.5685, 0.0934], ["Ti", 0.6543, 0.9113, 0.0923], ["O", 0.96, 0.1362, 0.9074], ["Ca", 0.6776, 0.334, 0.9985], ["Ti", 0.054, 0.2543, 0.9106], ["N", 0.5236, 0.0058, 0.6353], ["O", 0.9943, 0.5939, 0.1321], ["Ca", 0.7974, 0.9699, 0.3335], ["Ca", 0.429, 0.921, 0.9935], ["Ca", 0.6226, 0.0771, 0.8179], ["Ti", 0.3846, 0.2234, 0.871], ["O", 0.016, 0.3916, 0.3616], ["N", 0.1557, 0.0868, 0.4657], ["Ca", 0.5269, 0.4492, 0.4617], ["O", 0.6531, 0.9255, 0.9355], ["O", 0.4155, 0.8473, 0.8043], ["N", 0.2562, 0.2515, 0.2408], ["Ca", 0.3086, 0.0821, 0.3202], ["O", 0.9572, 0.0914, 0.2776], ["O", 0.0702, 0.6764, 0.9173], ["O", 0.0249, 0.5204, 0.5582], ["Ti", 0.2019, 0.2251, 0.0928], ["O", 0.968, 0.892, 0.9421], ["Ca", 0.1339, 0.4323, 0.6872], ["N", 0.3586, 0.3899, 0.7785], ["O", 0.6323, 0.594, 0.3968], ["Ca", 0.1171, 0.0134, 0.8582], ["N", 0.067, 0.3078, 0.0683], ["O", 0.8263, 0.4664, 0.9748], ["O", 0.8928, 0.755, 0.6134], ["Ti", 0.1967, 0.1378, 0.6244], ["Ca", 0.133, 0.9075, 0.5269], ["Ca", 0.2249, 0.3885, 0.3899], ["Ca", 0.6589, 0.6108, 0.8998], ["O", 0.8486, 0.4607, 0.2259], ["O", 0.9194, 0.2312, 0.4858], ["O", 0.2521, 0.6066, 0.7105], ["Ti", 0.0123, 0.5298, 0.2863], ["N", 0.3525, 0.1682, 0.7023], ["Ca", 0.556, 0.1355, 0.4662], ["Ti", 0.1798, 0.9272, 0.1049], ["O", 0.273, 0.5923, 0.0318], ["O", 0.4522, 0.6252, 0.8343], ["Ti", 0.439, 0.8483, 0.2642], ["Ti", 0.3857, 0.5277, 0.7052], ["O", 0.2337, 0.8914, 0.9618], ["O", 0.3527, 0.2943, 0.0387], ["O", 0.5092, 0.2945, 0.5552], ["O", 0.5713, 0.298, 0.1516], ["Ti", 0.9982, 0.663, 0.5204], ["Ca", 0.9144, 0.2759, 0.2252], ["O", 0.4175, 0.065, 0.8786], ["O", 0.5225, 0.5839, 0.6304], ["O", 0.161, 0.557, 0.3122], ["O", 0.0776, 0.1765, 0.7183], ["O", 0.7681, 0.5251, 0.7588], ["Ti", 0.9213, 0.3883, 0.5054], ["O", 0.7974, 0.9199, 0.1503], ["Ca", 0.8023, 0.8432, 0.8425], ["Ti", 0.8569, 0.4136, 0.8066], ["O", 0.4149, 0.4336, 0.2948], ["O", 0.7998, 0.9885, 0.7148], ["Ti", 0.4145, 0.3023, 0.2122], ["O", 0.3863, 0.7109, 0.309], ["O", 0.7848, 0.4507, 0.4704], ["O", 0.0787, 0.8118, 0.14], ["Ti", 0.7731, 0.5635, 0.3359], ["Ti", 0.3821, 0.0032, 0.7263], ["O", 0.347, 0.4699, 0.5495], ["N", 0.9336, 0.9781, 0.4977], ["Ca", 0.4104, 0.4734, 0.9708], ["N", 0.5434, 0.8075, 0.141], ["Ti", 0.9865, 0.7605, 0.0129], ["O", 0.9243, 0.3651, 0.6605], ["O", 0.0279, 0.3985, 0.8497], ["O", 0.7713, 0.1916, 0.1152], ["O", 0.8329, 0.6978, 0.995], ["O", 0.5345, 0.2488, 0.8826], ["Ca", 0.1055, 0.5028, 0.9968], ["Ca", 0.7154, 0.614, 0.6043], ["Ti", 0.0009, 0.106, 0.426], ["Ca", 0.9173, 0.0518, 0.0759], ["O", 0.2243, 0.2913, 0.5651], ["Ca", 0.2623, 0.7136, 0.8784], ["O", 0.5834, 0.5129, 0.0343], ["Ti", 0.4997, 0.7363, 0.7266], ["O", 0.7817, 0.2861, 0.8211], ["O", 0.7009, 0.1329, 0.3372], ["O", 0.1341, 0.0729, 0.0951], ["Ti", 0.831, 0.9009, 0.5848], ["Ca", 0.889, 0.171, 0.6912], ["O", 0.6535, 0.7471, 0.748], ["N", 0.2278, 0.9846, 0.6795], ["Ca", 0.5387, 0.6087, 0.2037], ["N", 0.9193, 0.6321, 0.3797], ["O", 0.4725, 0.19, 0.3035]]}, "run_times": ["r²SCAN and HSE06 on the channel's crystal in our DFT code (8 atoms): 8 s on 16 vCPUs (Intel Xeon).", "melt, quench and vibrations of the glass with PET-MAD, 6 runs (109 atoms): 1,620 to 3,304 s each on 4 vCPUs (AMD EPYC).", "r²SCAN relaxation of the glass in our DFT code, 6 runs (109 atoms): 229 to 858 s each on 16 vCPUs (Intel Xeon).", "levels of the glass in our DFT code, once with HSE06 and twice with dielectric-dependent PBE0, 6 runs (109 atoms): 409 to 822 s each on 16 vCPUs (Intel Xeon).", "melt and quench of the insulator on the channel with PET-MAD, 10 runs (283 atoms): 1,119 to 1,711 s each on 16 vCPUs (AMD EPYC).", "r²SCAN relaxation of the stack in our DFT code, 10 runs (379 atoms): 227 to 653 s each on 16 vCPUs (Intel Xeon)."]}